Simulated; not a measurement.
{"series": "added X (1.1 per nm², or 1/8 for each (1×1) cell of the unreconstructed face), on bare Ru(10-10)", "what_changes": "the halogen X", "about": "These values are gathered from the members' own records, and the series may have further members that aren't given here. A pair of members is compared in the methods that have both. The methods disagree on it if two put it in opposite orders, each by more than any stated margin, and it's otherwise too close to tell if one is within that margin. Signs are counted likewise. A percentage is null where the mean size is within the margin. Agreement between methods doesn't show that they're right.", "quantities": [{"quantity": "the mean energy of 1/2 X₂(g) → X(surface), in eV", "methods_and_checks": ["r²SCAN+rVV10, on the lowest structures that a search on learned potentials and DFT's relaxations found. A mean or a change counts from the starting surface. RPBE and rev-vdW-DF2 are single points on the r²SCAN+rVV10 structures and lattice, and of those only rev-vdW-DF2 has dispersion. The cell keeps the untreated lattice, so a modified layer can be strained. Energies have no zero-point, thermal or spin–orbit terms, and none is a barrier. Against measurements, r²SCAN+rVV10 overbound atoms on metals by a mean 12% of their bonds (28% for halogens), where RPBE erred by 5%, and its shifts of levels were off by 38%. Both missed our marks."], "members": [{"member": "F", "note": "The added atoms lie on the surface, and break none of its back bonds. Its own record lists a doubt.", "r²SCAN+rVV10": -3.56, "RPBE": -3.07, "rev-vdW-DF2": -3.36}, {"member": "Cl", "note": "The added atoms lie on the surface, and break none of its back bonds. Its own record lists a doubt.", "r²SCAN+rVV10": -2.81, "RPBE": -2.22, "rev-vdW-DF2": -2.62}, {"member": "Br", "note": "The added atoms lie on the surface, and break none of its back bonds. Its own record lists a doubt.", "r²SCAN+rVV10": -2.69, "RPBE": -2.06, "rev-vdW-DF2": -2.5}, {"member": "I", "note": "The added atoms lie on the surface, and break none of its back bonds. Its own record lists a doubt.", "r²SCAN+rVV10": -2.58, "RPBE": -1.9, "rev-vdW-DF2": -2.41}], "agreement": {"margin": 0.03, "all methods": {"on_each_member's_sign": {"agree": 4, "disagree": 0}, "on_each_pair's_order": {"agree": 6, "disagree": 0}}, "RPBE against r²SCAN+rVV10": {"on_each_member's_sign": {"agree": 4, "disagree": 0}, "on_each_pair's_order": {"agree": 6, "disagree": 0}, "mean_difference": 0.598, "mean_absolute_difference_as_percent_of_the_mean_size": 20.5, "mean_absolute_difference_in_changes_between_members_as_percent_of_their_mean_size": 19.9}, "rev-vdW-DF2 against r²SCAN+rVV10": {"on_each_member's_sign": {"agree": 4, "disagree": 0}, "on_each_pair's_order": {"agree": 6, "disagree": 0}, "mean_difference": 0.188, "mean_absolute_difference_as_percent_of_the_mean_size": 6.4, "mean_absolute_difference_in_changes_between_members_as_percent_of_their_mean_size": 2.9}}}, {"quantity": "the change of the work function, in eV", "methods_and_checks": ["r²SCAN+rVV10, on the lowest structures that a search on learned potentials and DFT's relaxations found. A mean or a change counts from the starting surface. RPBE and rev-vdW-DF2 are single points on the r²SCAN+rVV10 structures and lattice, and of those only rev-vdW-DF2 has dispersion. The cell keeps the untreated lattice, so a modified layer can be strained. Energies have no zero-point, thermal or spin–orbit terms, and none is a barrier. Against measurements, r²SCAN+rVV10 overbound atoms on metals by a mean 12% of their bonds (28% for halogens), where RPBE erred by 5%, and its shifts of levels were off by 38%. Both missed our marks."], "members": [{"member": "F", "note": "Its own record lists a doubt.", "r²SCAN+rVV10": 0.3, "RPBE": 0.31, "rev-vdW-DF2": 0.3}, {"member": "Cl", "note": "Its own record lists a doubt.", "r²SCAN+rVV10": 0.19, "RPBE": 0.21, "rev-vdW-DF2": 0.17}, {"member": "Br", "note": "Its own record lists a doubt.", "r²SCAN+rVV10": 0.12, "RPBE": 0.13, "rev-vdW-DF2": 0.08}, {"member": "I", "note": "Its own record lists a doubt.", "r²SCAN+rVV10": -0.02, "RPBE": 0.01, "rev-vdW-DF2": -0.07}], "agreement": {"margin": 0.03, "all methods": {"on_each_member's_sign": {"agree": 3, "disagree": 0, "too_close_to_tell": 1}, "on_each_pair's_order": {"agree": 6, "disagree": 0}}, "RPBE against r²SCAN+rVV10": {"on_each_member's_sign": {"agree": 3, "disagree": 0, "too_close_to_tell": 1}, "on_each_pair's_order": {"agree": 6, "disagree": 0}, "mean_difference": 0.0175, "mean_absolute_difference_as_percent_of_the_mean_size": 11.1, "mean_absolute_difference_in_changes_between_members_as_percent_of_their_mean_size": 6.8}, "rev-vdW-DF2 against r²SCAN+rVV10": {"on_each_member's_sign": {"agree": 3, "disagree": 0, "too_close_to_tell": 1}, "on_each_pair's_order": {"agree": 6, "disagree": 0}, "mean_difference": -0.0275, "mean_absolute_difference_as_percent_of_the_mean_size": 17.5, "mean_absolute_difference_in_changes_between_members_as_percent_of_their_mean_size": 16.5}}}, {"quantity": "the energy to take off Ru(g), in eV", "methods_and_checks": ["r²SCAN+rVV10. Each value is one local removal from the lowest structure that a search found, with ligands from within 5 Å. What stays behind was only relaxed, so a value is an upper bound, and can jump by several eV between members with the atom that was within reach and how well its hole heals. All the methods share those structures, so their agreement doesn't make such a jump a trend in etching. None has been checked against a measurement. RPBE and rev-vdW-DF2 are single points on the r²SCAN+rVV10 structures and lattice, and of those only rev-vdW-DF2 has dispersion. The cell keeps the untreated lattice, so a modified layer can be strained. Energies have no zero-point, thermal or spin–orbit terms, and none is a barrier."], "members": [{"member": "F", "note": "Bonds cut: 8 Ru–Ru and 1 Ru–F. Its own record lists a doubt.", "r²SCAN+rVV10": 7.91, "RPBE": 6.78, "rev-vdW-DF2": 8.19}, {"member": "Cl", "note": "Bonds cut: 8 Ru–Ru and 1 Ru–Cl. Its own record lists a doubt.", "r²SCAN+rVV10": 7.96, "RPBE": 7.09, "rev-vdW-DF2": 8.33}, {"member": "Br", "note": "Bonds cut: 8 Ru–Ru and 1 Ru–Br. With the rest in its lowest known form it would be 7.86 eV in r²SCAN+rVV10, by a run with a doubt. Its own record lists a doubt.", "r²SCAN+rVV10": 7.97, "RPBE": 7.12, "rev-vdW-DF2": 8.35}, {"member": "I", "note": "Bonds cut: 8 Ru–Ru and 1 Ru–I. Its own record lists a doubt.", "r²SCAN+rVV10": 7.82, "RPBE": 7.11, "rev-vdW-DF2": 8.24}], "agreement": {"margin": 0.03, "all methods": {"on_each_member's_sign": {"agree": 4, "disagree": 0}, "on_each_pair's_order": {"agree": 2, "disagree": 1, "too_close_to_tell": 3}}, "RPBE against r²SCAN+rVV10": {"on_each_member's_sign": {"agree": 4, "disagree": 0}, "on_each_pair's_order": {"agree": 2, "disagree": 1, "too_close_to_tell": 3}, "mean_difference": -0.89, "mean_absolute_difference_as_percent_of_the_mean_size": 11.2, "mean_absolute_difference_in_changes_between_members_as_percent_of_their_mean_size": 256.0}, "rev-vdW-DF2 against r²SCAN+rVV10": {"on_each_member's_sign": {"agree": 4, "disagree": 0}, "on_each_pair's_order": {"agree": 4, "disagree": 1, "too_close_to_tell": 1}, "mean_difference": 0.362, "mean_absolute_difference_as_percent_of_the_mean_size": 4.6, "mean_absolute_difference_in_changes_between_members_as_percent_of_their_mean_size": 86.0}}}]}